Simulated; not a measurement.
{"formula": "LiNiAsO4", "space_group": "Pnma", "property": "effective masses", "method": {"name": "r²SCAN+U without spin–orbit coupling or phonons, as the bare bands' conductivity masses, averaged over each edge's carriers at 300 K", "program": "The DFT code and BoltzTraP2 26.3.1"}, "notes": ["A carrier's mass is the harmonic mean over directions.", "The distance to the next band is the least at one k-point, among the states within 0.1 eV of the edge.", "The moments are held in their order, which a real crystal may have lost at 300 K. Another order, even of nearly the same energy, can halve or double a heavy mass.", "These masses can depend strongly on the U, and with the same U two codes differed by a quarter in one of our tests. Real carriers in such a crystal may hop as small polarons, which are left out.", "Coordinates of k are in the reciprocal axes of the conventional cell.", "The remaining notes are on the crystal's structure and ground state.", "In our tests on oxides of divalent Mn or Ni, the gap in r²SCAN with a U was mostly too narrow, by up to 1.8 eV.", "r²SCAN+U can choose the wrong magnetic order, or give one to a crystal that really has none."], "caution": "Some of these results are doubtful; see the notes after them.", "structure": {"cell": {"a": 10.294, "b": 5.909, "c": 4.861}, "sites": [["Li", "4a", 0, 0, 0], ["Ni", "4c", 0.2283, 0.25, 0.4926], ["As", "4c", 0.4065, 0.25, 0.9336], ["O", "4c", 0.0574, 0.25, 0.7058], ["O", "4c", 0.4043, 0.25, 0.2781], ["O", "8d", 0.1691, 0.5284, 0.273]], "relaxed_in": "r²SCAN+U (U = 2.4 eV on Ni)", "starting_structure": "a calculated one from the Materials Project"}, "values": {"electron_mass_mₑ": 0.48, "electron_masses_by_direction_mₑ": {"along c": 0.44, "along a": 0.49, "along b": 0.53}, "electron_density_of_states_mass_mₑ": 0.47, "effective_density_of_conduction_states_at_300_K_per_cm3": 8.2e+18, "conduction_bottom_at": "Γ", "distance_to_the_next_conduction_band_of_its_spin_eV": 0.59, "hole_mass_mₑ": 9.4, "hole_masses_by_direction_mₑ": {"along a": 6.3, "along b": 7.6, "along c": 36}, "hole_density_of_states_mass_mₑ": 14, "effective_density_of_valence_states_at_300_K_per_cm3": 1.3e+21, "valence_top_at": "near k = (0, 0.12, 0)", "distance_to_the_next_valence_band_of_its_spin_eV": 0.0}, "ground_state": {"method": "r²SCAN+U", "program": "dft", "energy_above_hull_meV_per_atom": 5, "magnetic_order": "antiferromagnetic"}, "notes_on_the_results": {"notes": ["HSE06 puts the valence top at Γ, so the holes' masses may differ from these."], "on_the_method": {"known_error": "We have no test on magnets or on bands as narrow as its holes', whose masses depend strongly on the functional and the U, and whose real carriers often hop as small polarons."}}, "run_times": {"this_property": ["r²SCAN+U single point with band energies, 7 runs (28 atoms, 140 k-points, spin-polarised): from 35 s (bands at 1 k-point) to 2.3 min (bands at 257 k-points) on 16 vCPUs (AMD EPYC), summing to 11 min.", "BoltzTraP2, band interpolation and Boltzmann transport (28 atoms, 18 bands, 547 irreducible k-points): 16 s on 4 vCPUs (Intel Xeon).", "Together these used 3.0 vCPU-hours."]}}